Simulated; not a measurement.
{"material": "amorphous Zr₀.₆Y₀.₄O₁.₈ on monolayer MoS₂", "family": "amorphous insulators on monolayer channels", "design": {"channel": "MoS2", "host": "Zr", "guest": "Y", "share": 0.4, "nitrogen": 0}, "what": "one periodic stack of amorphous Zr₀.₆Y₀.₄O₁.₈ and monolayer MoS₂, with two interfaces", "formula": "Mo12Y16Zr24H8O76S24", "method": "A stack is periodic, with one perfect trigonal prismatic sheet of 12 formula units between the two faces of a film of the insulator. The film was melted and quenched alone by the learned potential PET-MAD, with every mass set to 25 u, and four hydrogens on each face, which extra anions balance (two H₂O in an oxide). Restraints kept it within 21 Å, the anions apart, and each hydrogen on an anion near its face. That potential, with D3's dispersion, laid the sheet on the film and set the stack's height. Then r²SCAN+rVV10 relaxed its atoms for up to about eight steps at Γ, and r²SCAN at one other k-point lined up the sheet and the film's middle by the potentials at their atoms. The insulator's edges are medians over 6 cells of the glass alone, which PET-MAD quenched and r²SCAN relaxed. They are from PBE0 with 1/ε∞ of exact exchange, in one snapshot of PET-MAD's zero-point and 300 K vibrations. The sheet is cut from the 2H crystal, as r²SCAN+rVV10 relaxes that. Its edges are the free sheet's in HSE06, each moved as spin–orbit coupling moves r²SCAN's. The code is our DFT code, but for the crystal, the spin–orbit shifts and the glass's ε∞, which are VASP's.", "check_against_measurements": {"summary": "This method failed its check, against 20 barriers for holes by photoemission on MoS₂ and WS₂ of one or more layers. A change of insulator was 1.31 eV off (root mean square), where 0.5 was allowed and predicting no change gives 1.28. The values were 1.0 eV off, and the worst, one each of TiO₂ and ZnO, 2.5 eV. Three changes of channel on silica were 0.95 eV off, against 0.57. Six conduction edges by internal photoemission were from 0.4 eV too low to 1.4 eV too high. These figures are from before hydrogen was tethered to the anions in the melt. The channel's gap, which the barrier for electrons subtracts, is unchecked, as are the density, the permittivity and the bonds.", "properties": {}}, "caveats": ["The barriers rest on the dipoles of the film's faces, which the potential and the assumed amount of hydrogen set, and the standard errors leave that out. The potential feels no long-range field, and nothing keeps a film unpolarised. So a stack's barriers are for the film's middle, between faces whose own can differ by 2 eV. An insulator that is grown on a sheet may meet it quite differently, and its screening of the sheet's gap isn't included.", "A stack has a gap if r²SCAN gives it over 0.3 eV at its one k-point. The others are averaged in, and the mean is unsound if they are the majority.", "By our own rule, a cell is partly crystallised if its cations' strongest Bragg peak is over half a perfect crystal's. Glassy ones have 0.15 to 0.4 of it, and some lie between.", "The hybrid's gaps of these glasses can miss those of real films by about 2 eV either way. Silica's is 9.9 eV against a measured 8.9 (Afanas'ev and Stesmans, 2000).", "The quick quench leaves defects in some films, such as molecules of water, or silicon with under four anions."], "against_photoemission": "This very pair wasn't compared. In the check's ZrO₂ on monolayer MoS₂, the barrier for holes is 1.51 eV below one group's measured value. In the check's ZrO₂ on multilayer MoS₂, the barrier for holes is 0.23 eV above one group's measured value. Those two groups' measurements conflict by about 1.7 eV, once the calculated change with thickness is allowed for. This design may miss by another amount.", "this_stack": {"electron_barrier_ev": 2.568, "hole_barrier_ev": 1.036, "r2scan_gap_at_one_k_point_ev": 2.139}, "mean_of_all_stacks": {"electron_barrier_ev": 2.706, "hole_barrier_ev": 0.896, "percent_with_a_gap": 100.0}, "partly_crystallised": false, "strongest_bragg_peak_of_the_cations": 0.379, "closest_pair_across_without_hydrogen": {"atoms": "S–O", "angstrom": 3.13}, "hydrogens_on_no_anion": 0, "oxygens_with_two_or_more_hydrogens": 0, "quench_ps": 14.1, "structure_from_learned_potential": {"lattice_angstrom": [[11.0, 0.0, 0.0], [-5.5, 9.526, 0.0], [0.0, 0.0, 26.843]], "sites_fractional": [["Mo", 0.1764, 0.6703, 0.0589], ["S", 0.8432, 0.3346, 0.0017], ["S", 0.8429, 0.3358, 0.1173], ["Mo", 0.3434, 0.0028, 0.0591], ["S", 0.0095, 0.6693, 0.0011], ["S", 0.0102, 0.67, 0.1169], ["Mo", 0.1768, 0.1693, 0.0593], ["S", 0.8443, 0.8373, 0.0023], ["S", 0.8445, 0.8364, 0.1164], ["Mo", 0.3435, 0.5026, 0.0591], ["S", 0.0102, 0.1696, 0.0015], ["S", 0.0107, 0.1699, 0.1174], ["Mo", 0.5094, 0.836, 0.0592], ["S", 0.176, 0.5024, 0.0015], ["S", 0.1759, 0.5038, 0.1164], ["Mo", 0.5094, 0.3351, 0.0592], ["S", 0.1771, 0.0033, 0.0011], ["S", 0.1771, 0.0032, 0.1171], ["Mo", 0.6762, 0.6691, 0.0592], ["S", 0.3431, 0.3354, 0.0012], ["S", 0.3434, 0.3361, 0.1171], ["Mo", 0.8432, 0.0036, 0.0595], ["S", 0.51, 0.6697, 0.0011], ["S", 0.5104, 0.6701, 0.117], ["Mo", 0.6759, 0.1689, 0.0594], ["S", 0.3435, 0.8365, 0.0011], ["S", 0.3429, 0.8364, 0.1169], ["Mo", 0.8434, 0.5023, 0.0592], ["S", 0.5102, 0.1692, 0.0012], ["S", 0.5093, 0.1693, 0.1172], ["Mo", 0.0115, 0.8364, 0.0591], ["S", 0.6762, 0.5022, 0.0013], ["S", 0.6762, 0.5024, 0.1171], ["Mo", 0.0094, 0.3354, 0.0594], ["S", 0.6762, 0.0027, 0.0015], ["S", 0.6756, 0.0025, 0.1173], ["O", 0.6772, 0.0525, 0.7433], ["O", 0.2606, 0.1485, 0.3549], ["O", 0.0873, 0.1507, 0.6019], ["O", 0.117, 0.1584, 0.4366], ["O", 0.8568, 0.0159, 0.4902], ["Y", 0.077, 0.4222, 0.6813], ["Zr", 0.6841, 0.944, 0.444], ["O", 0.8053, 0.4272, 0.8885], ["O", 0.0458, 0.3019, 0.5154], ["O", 0.8556, 0.9398, 0.3981], ["O", 0.0404, 0.4208, 0.5971], ["O", 0.2104, 0.8975, 0.4601], ["O", 0.4571, 0.0874, 0.5482], ["Y", 0.5644, 0.7102, 0.5376], ["O", 0.5674, 0.1251, 0.6554], ["Zr", 0.6634, 0.2411, 0.4181], ["O", 0.1816, 0.0944, 0.8174], ["Y", 0.7149, 0.149, 0.3129], ["Zr", 0.8714, 0.3302, 0.5467], ["Y", 0.2655, 0.1398, 0.7343], ["O", 0.7699, 0.7636, 0.5742], ["O", 0.9725, 0.5429, 0.5185], ["O", 0.7495, 0.6172, 0.7368], ["O", 0.9206, 0.308, 0.2781], ["O", 0.8642, 0.4455, 0.6867], ["Zr", 0.5642, 0.0203, 0.5948], ["O", 0.3642, 0.7529, 0.8151], ["O", 0.3246, 0.2591, 0.5541], ["Zr", 0.7081, 0.467, 0.3111], ["O", 0.6228, 0.5488, 0.5169], ["O", 0.0576, 0.9485, 0.5449], ["Y", 0.3231, 0.9935, 0.3893], ["O", 0.4653, 0.3185, 0.7313], ["Y", 0.8842, 0.9992, 0.5763], ["O", 0.0158, 0.7436, 0.7075], ["O", 0.3331, 0.9834, 0.7458], ["Y", 0.7608, 0.7404, 0.8145], ["O", 0.0736, 0.892, 0.3831], ["Y", 0.3024, 0.3438, 0.3891], ["O", 0.2619, 0.886, 0.5978], ["O", 0.1153, 0.6728, 0.3617], ["Y", 0.2283, 0.8516, 0.6804], ["O", 0.2649, 0.9492, 0.3015], ["O", 0.9626, 0.9176, 0.2999], ["O", 0.0416, 0.2424, 0.3626], ["O", 0.6064, 0.5842, 0.2637], ["O", 0.767, 0.7786, 0.8881], ["O", 0.3617, 0.5595, 0.72], ["O", 0.523, 0.8243, 0.6135], ["Zr", 0.3837, 0.455, 0.2717], ["O", 0.0997, 0.5384, 0.7561], ["O", 0.0692, 0.193, 0.7404], ["Zr", 0.7205, 0.2422, 0.7042], ["O", 0.6887, 0.936, 0.3099], ["Zr", 0.3997, 0.6186, 0.6436], ["O", 0.2809, 0.4757, 0.3294], ["Zr", 0.4049, 0.1801, 0.2945], ["O", 0.8793, 0.2162, 0.6842], ["Y", 0.8263, 0.7166, 0.6577], ["O", 0.5267, 0.1351, 0.353], ["O", 0.8998, 0.2037, 0.8438], ["O", 0.9068, 0.647, 0.8191], ["Zr", 0.225, 0.0586, 0.5872], ["Zr", 0.0541, 0.1854, 0.8149], ["Zr", 0.9292, 0.57, 0.7497], ["O", 0.3239, 0.5412, 0.2218], ["O", 0.2601, 0.7204, 0.5048], ["O", 0.8826, 0.6994, 0.4689], ["Zr", 0.3023, 0.5693, 0.7899], ["Y", 0.1415, 0.6577, 0.577], ["Zr", 0.823, 0.6062, 0.5407], ["O", 0.5254, 0.6054, 0.7955], ["O", 0.484, 0.3808, 0.3285], ["O", 0.767, 0.3477, 0.7745], ["Y", 0.0808, 0.649, 0.4495], ["O", 0.5791, 0.6065, 0.6599], ["Zr", 0.749, 0.8015, 0.3013], ["Zr", 0.6648, 0.5881, 0.4338], ["O", 0.8487, 0.9253, 0.6642], ["Zr", 0.0301, 0.0537, 0.359], ["Zr", 0.0652, 0.7934, 0.3187], ["O", 0.4673, 0.151, 0.4511], ["O", 0.7908, 0.237, 0.4783], ["O", 0.2328, 0.6557, 0.6542], ["O", 0.7712, 0.1322, 0.5821], ["O", 0.6148, 0.7405, 0.4539], ["O", 0.2117, 0.0411, 0.6618], ["O", 0.7874, 0.3713, 0.3544], ["O", 0.7102, 0.6341, 0.3586], ["Zr", 0.7615, 0.2687, 0.8423], ["O", 0.8723, 0.9597, 0.7855], ["O", 0.9452, 0.6667, 0.6018], ["Zr", 0.9729, 0.2348, 0.4441], ["O", 0.6113, 0.2786, 0.2703], ["Y", 0.0133, 0.9343, 0.4655], ["O", 0.5737, 0.9177, 0.5175], ["O", 0.0571, 0.4392, 0.423], ["Zr", 0.8552, 0.0406, 0.7208], ["O", 0.3611, 0.5586, 0.569], ["O", 0.7555, 0.8114, 0.2264], ["Y", 0.4828, 0.963, 0.7907], ["Zr", 0.5371, 0.5191, 0.7303], ["Y", 0.5157, 0.3135, 0.5107], ["O", 0.3158, 0.2596, 0.2506], ["O", 0.7683, 0.1303, 0.3959], ["O", 0.5763, 0.113, 0.848], ["O", 0.6994, 0.4223, 0.4463], ["O", 0.7206, 0.3876, 0.5562], ["O", 0.8932, 0.6265, 0.2873], ["Zr", 0.1936, 0.3435, 0.5729], ["Y", 0.0619, 0.4499, 0.3406], ["O", 0.4868, 0.93, 0.4273], ["O", 0.4638, 0.4354, 0.4409], ["Zr", 0.3947, 0.928, 0.4932], ["O", 0.247, 0.4044, 0.645], ["O", 0.2044, 0.3807, 0.8237], ["H", 0.8293, 0.8875, 0.2082], ["H", 0.9467, 0.3115, 0.2437], ["H", 0.6441, 0.6308, 0.2315], ["H", 0.2947, 0.5655, 0.1915], ["H", 0.7577, 0.7903, 0.9228], ["H", 0.8945, 0.5957, 0.8501], ["H", 0.772, 0.4417, 0.9197], ["H", 0.179, 0.0179, 0.8355]]}, "structure_after_r2scan": {"lattice_angstrom": [[11.0, 0.0, 0.0], [-5.5, 9.526, 0.0], [0.0, 0.0, 26.843]], "sites_fractional": [["Mo", 0.1941, 0.6898, 0.0617], ["S", 0.8606, 0.3554, 0.0044], ["S", 0.8611, 0.3561, 0.1208], ["Mo", 0.3613, 0.0231, 0.0623], ["S", 0.0269, 0.6892, 0.0038], ["S", 0.0282, 0.6896, 0.1204], ["Mo", 0.1946, 0.1897, 0.0625], ["S", 0.8615, 0.857, 0.0047], ["S", 0.8621, 0.8565, 0.1202], ["Mo", 0.3614, 0.523, 0.062], ["S", 0.0277, 0.1893, 0.0042], ["S", 0.028, 0.1899, 0.1208], ["Mo", 0.5279, 0.856, 0.0623], ["S", 0.1941, 0.5224, 0.0037], ["S", 0.1939, 0.5235, 0.1195], ["Mo", 0.5275, 0.356, 0.0625], ["S", 0.1949, 0.0233, 0.0041], ["S", 0.1947, 0.0229, 0.1206], ["Mo", 0.6943, 0.6895, 0.0625], ["S", 0.3611, 0.3559, 0.0042], ["S", 0.3611, 0.3569, 0.1206], ["Mo", 0.8611, 0.0234, 0.0626], ["S", 0.5282, 0.6897, 0.0039], ["S", 0.5278, 0.6894, 0.1205], ["Mo", 0.6941, 0.1893, 0.0626], ["S", 0.3617, 0.8568, 0.0039], ["S", 0.3607, 0.8556, 0.1203], ["Mo", 0.8611, 0.5227, 0.0624], ["S", 0.5281, 0.1898, 0.0042], ["S", 0.5272, 0.1893, 0.1208], ["Mo", 0.0284, 0.8563, 0.0622], ["S", 0.6943, 0.5226, 0.0043], ["S", 0.6944, 0.5229, 0.1208], ["Mo", 0.0273, 0.3557, 0.0622], ["S", 0.6946, 0.0231, 0.0042], ["S", 0.694, 0.0224, 0.1208], ["O", 0.6691, 0.0579, 0.7435], ["O", 0.2534, 0.1367, 0.353], ["O", 0.0813, 0.1404, 0.6017], ["O", 0.104, 0.1399, 0.4327], ["O", 0.847, 0.0033, 0.4826], ["Y", 0.0701, 0.4128, 0.6818], ["Zr", 0.6684, 0.9237, 0.4384], ["O", 0.8104, 0.438, 0.8893], ["O", 0.0356, 0.2801, 0.5155], ["O", 0.8359, 0.9147, 0.3876], ["O", 0.036, 0.4134, 0.5961], ["O", 0.2022, 0.8803, 0.4583], ["O", 0.4477, 0.0759, 0.5477], ["Y", 0.5562, 0.7012, 0.5363], ["O", 0.5597, 0.1182, 0.6538], ["Zr", 0.6579, 0.2325, 0.4176], ["O", 0.1737, 0.0971, 0.8114], ["Y", 0.7067, 0.136, 0.313], ["Zr", 0.8677, 0.3232, 0.5458], ["Y", 0.2695, 0.1454, 0.7309], ["O", 0.7651, 0.7617, 0.5714], ["O", 0.968, 0.5368, 0.5178], ["O", 0.7492, 0.6264, 0.7358], ["O", 0.9119, 0.2967, 0.2775], ["O", 0.8546, 0.4476, 0.6862], ["Zr", 0.5589, 0.0144, 0.5938], ["O", 0.3659, 0.7574, 0.8128], ["O", 0.3184, 0.2505, 0.5538], ["Zr", 0.704, 0.4572, 0.31], ["O", 0.6131, 0.5373, 0.5177], ["O", 0.0531, 0.9445, 0.5412], ["Y", 0.3175, 0.9737, 0.387], ["O", 0.4763, 0.3194, 0.7272], ["Y", 0.8811, 0.9968, 0.5705], ["O", 0.0147, 0.745, 0.7055], ["O", 0.3327, 0.9896, 0.7455], ["Y", 0.7606, 0.7468, 0.8118], ["O", 0.0673, 0.8806, 0.3815], ["Y", 0.2944, 0.3298, 0.39], ["O", 0.2499, 0.8775, 0.5981], ["O", 0.1133, 0.664, 0.3618], ["Y", 0.2287, 0.8505, 0.6808], ["O", 0.2591, 0.938, 0.3001], ["O", 0.9549, 0.9027, 0.2987], ["O", 0.0198, 0.2224, 0.3607], ["O", 0.6058, 0.5775, 0.2669], ["O", 0.761, 0.7775, 0.8863], ["O", 0.362, 0.5567, 0.7191], ["O", 0.5117, 0.8163, 0.6113], ["Zr", 0.3836, 0.4454, 0.2725], ["O", 0.0986, 0.5404, 0.7543], ["O", 0.0566, 0.2063, 0.7367], ["Zr", 0.707, 0.2456, 0.7038], ["O", 0.6603, 0.9158, 0.3149], ["Zr", 0.3925, 0.611, 0.6425], ["O", 0.2698, 0.4554, 0.329], ["Zr", 0.3986, 0.1685, 0.2939], ["O", 0.8626, 0.2169, 0.6813], ["Y", 0.8233, 0.7204, 0.6559], ["O", 0.5201, 0.1242, 0.3527], ["O", 0.8985, 0.2104, 0.8436], ["O", 0.9081, 0.6552, 0.8171], ["Zr", 0.2178, 0.051, 0.5859], ["Zr", 0.0481, 0.1908, 0.8115], ["Zr", 0.9288, 0.5721, 0.748], ["O", 0.3324, 0.5418, 0.2232], ["O", 0.2588, 0.7108, 0.506], ["O", 0.8684, 0.6881, 0.468], ["Zr", 0.3058, 0.5722, 0.7888], ["Y", 0.134, 0.6515, 0.5778], ["Zr", 0.815, 0.5968, 0.5398], ["O", 0.5253, 0.6057, 0.7943], ["O", 0.4771, 0.3691, 0.3283], ["O", 0.7672, 0.3534, 0.7747], ["Y", 0.0849, 0.6339, 0.4495], ["O", 0.5761, 0.6044, 0.6582], ["Zr", 0.7401, 0.7959, 0.3106], ["Zr", 0.6576, 0.5738, 0.4344], ["O", 0.8403, 0.9272, 0.6622], ["Zr", 0.0268, 0.0435, 0.3562], ["Zr", 0.0592, 0.7809, 0.3174], ["O", 0.462, 0.1337, 0.4509], ["O", 0.7925, 0.2387, 0.4765], ["O", 0.2267, 0.6489, 0.654], ["O", 0.7651, 0.124, 0.5792], ["O", 0.602, 0.7223, 0.4521], ["O", 0.2113, 0.0395, 0.6612], ["O", 0.7802, 0.3596, 0.3551], ["O", 0.7071, 0.619, 0.3598], ["Zr", 0.7617, 0.2773, 0.8428], ["O", 0.8685, 0.9666, 0.7828], ["O", 0.9374, 0.6616, 0.6006], ["Zr", 0.9608, 0.2181, 0.4429], ["O", 0.6065, 0.2682, 0.2704], ["Y", 0.0084, 0.9179, 0.4624], ["O", 0.5704, 0.9113, 0.514], ["O", 0.062, 0.4272, 0.4224], ["Zr", 0.846, 0.0454, 0.7178], ["O", 0.3549, 0.547, 0.5686], ["O", 0.7437, 0.8101, 0.2328], ["Y", 0.4796, 0.9705, 0.7925], ["Zr", 0.5385, 0.5198, 0.7286], ["Y", 0.5094, 0.3018, 0.5108], ["O", 0.3175, 0.2529, 0.2485], ["O", 0.7569, 0.1158, 0.3963], ["O", 0.5763, 0.1235, 0.8492], ["O", 0.6919, 0.4096, 0.4482], ["O", 0.7161, 0.3784, 0.5562], ["O", 0.8933, 0.6076, 0.2868], ["Zr", 0.1872, 0.3346, 0.573], ["Y", 0.0562, 0.4375, 0.3398], ["O", 0.47, 0.9056, 0.4245], ["O", 0.4557, 0.4163, 0.4414], ["Zr", 0.3898, 0.9186, 0.4919], ["O", 0.2403, 0.3961, 0.6454], ["O", 0.2049, 0.3831, 0.8215], ["H", 0.8317, 0.8628, 0.2157], ["H", 0.9362, 0.306, 0.2428], ["H", 0.6503, 0.6427, 0.238], ["H", 0.3162, 0.5949, 0.1986], ["H", 0.7615, 0.7888, 0.9216], ["H", 0.8984, 0.6067, 0.8486], ["H", 0.7602, 0.4581, 0.9142], ["H", 0.1619, 0.0124, 0.8263]]}, "definitions": "The barrier for holes is the channel's valence edge less the insulator's, and that for electrons is the insulator's conduction edge less the channel's. By our own rule, the glass's valence edge passes over one filled level for every 20 anions, which in oxides usually puts it 0.2 to 0.7 eV under the highest, and with nitrogen can put it further. Its conduction edge passes over up to as many empty levels that are spread over fewer than ten atoms.", "run_times": ["r²SCAN and HSE06 on the channel in our DFT code, 2 runs (3 to 12 atoms): 8 to 30 s each on 16 vCPUs (AMD EPYC, Intel Xeon).", "melt, quench and vibrations of the glass with PET-MAD, 6 runs (98 atoms): 1,517 to 1,562 s each on 4 vCPUs (AMD EPYC).", "r²SCAN relaxation of the glass in our DFT code, 6 runs (98 atoms): 111 to 409 s each on 16 vCPUs (AMD EPYC).", "levels of the glass in our DFT code, once with HSE06 and twice with dielectric-dependent PBE0, 6 runs (98 atoms): 197 to 481 s each on 16 vCPUs (AMD EPYC, Intel Xeon).", "melt and quench of the film with PET-MAD, 16 runs (124 atoms): 1,610 to 2,078 s each on 4 vCPUs (AMD EPYC).", "relaxation of the sheet on the film with PET-MAD and D3, 16 runs (160 atoms): 314 to 682 s each on 4 vCPUs (AMD EPYC, Intel Xeon).", "r²SCAN+rVV10 relaxation of the stack in our DFT code, 16 runs (160 atoms): 63 to 151 s each on 16 vCPUs (AMD EPYC, Intel Xeon)."]}